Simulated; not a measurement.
{"formula": "BaIn2Se4", "space_group": "Fddd", "property": "point defect", "of": {"defect": "Se vacancy", "site": ["Se", "32h", 0.0014, 0.2504, 0.6633]}, "method": {"name": "DD-RSH-CAM supercell at one k-point, with the atoms held where r²SCAN+rVV10 left them after a search in PBEsol, and corrected for its size", "program": "VASP 6.6.1, with our DFT code for the band gap and the permittivities, and pydefect 0.10.1 for the correction", "known_error": "Seven anion vacancies' levels were 0.2 eV from measured ones on average."}, "notes": ["Charges from +2 to −2 were calculated, in a supercell of 56 atoms whose images lie 13.2 Å apart. There, at one mean-value k-point, away from Γ, VASP relaxed 16 defect structures with PBEsol, and then, with r²SCAN+rVV10, the best at each charge that the defect held. A relaxation stops, often at its first step in the second functional, once it is predicted to gain under 4 meV more in the first or 8 meV in the second, and that gain is counted. One that runs out of steps may have up to 50 meV left. The size correction (after Kumagai and Oba) uses a static permittivity of 8.0 to 10.6 by axis. Of three sites it is on the one that is lowest at a charge of +2, by 0.26 and 0.49 eV in PBEsol. Its other charges were started only there, and on another site its levels may differ. Of the four sites that Se has, only three were calculated.", "Only the nearest neighbours are listed, so longer bonds may be left out.", "The remaining notes are on the crystal's structure and ground state.", "The gap in r²SCAN+rVV10 is typically 20 to 30% too narrow, by our tests."], "caution": "Some of these results are doubtful; see the notes after them.", "structure": {"origin_choice": 2, "cell": {"a": 13.639, "b": 22.529, "c": 22.768}, "sites": [["Ba", "8a", 0.125, 0.125, 0.125], ["Ba", "8b", 0.125, 0.125, 0.625], ["Ba", "16g", 0.125, 0.125, 0.3726], ["In", "32h", 0.0868, 0.3043, 0.2498], ["In", "32h", 0.1245, 0.2613, 0.7507], ["Se", "32h", 0.001, 0.25, 0.3372], ["Se", "32h", 0.0014, 0.2504, 0.6633], ["Se", "32h", 0.0043, 0.0927, 0.2488], ["Se", "32h", 0.0166, 0.0853, 0.7512]], "relaxed_in": "r²SCAN+rVV10", "starting_structure": "a calculated one from the Materials Project"}, "values": {"host_band_gap_eV": 3.21, "stable_charges": [2, 0, -1, -2], "further_charges_may_be_stable": true, "transition_levels": [{"charges": "+2/0", "above_valence_band_eV": 1.67, "below_conduction_band_eV": 1.54}, {"charges": "0/-1", "above_valence_band_eV": 2.87, "below_conduction_band_eV": 0.34}, {"charges": "-1/-2", "above_valence_band_eV": 3.09, "below_conduction_band_eV": 0.11}]}, "ground_state": {"method": "r²SCAN+rVV10", "program": "our DFT code", "energy_above_hull_meV_per_atom": 0, "magnetic_order": "none"}, "notes_on_the_results": {"notes": ["VASP then ran DD-RSH-CAM on five of the defect's structures and on the perfect cell, with the atoms held. Those are the states that were stable in r²SCAN or might become so, and the hybrid hasn't tested any other charge. The valence-band top is the perfect cell's highest level, moved by r²SCAN's step from its k-point to the true top, and the gap of 3.2 eV is DD-RSH-CAM's by our DFT code. DD-RSH-CAM's share of exact exchange falls from 100% at short range to 17% at long range, which is the inverse of the crystal's electronic permittivity, and is half way between at 0.4 Å.", "As the Fermi level rises through the gap, the defect's charge seems to go from +2 to 0, then −1, then −2. (+2/0) lies 1.67 eV above the valence-band top and 1.54 eV below the conduction-band bottom. It takes more than one electron at once (negative U), and there the charge +1 lies 0.35 eV higher. (0/−1) lies 2.87 eV above the valence-band top and 0.34 eV below the conduction-band bottom. (−1/−2) lies 3.09 eV above the valence-band top and 0.11 eV below the conduction-band bottom.", "Counting from the valence-band top, the study from r²SCAN+rVV10's energies, in HSE06's gap of 2.7 eV, has (+2/0) at 1.14 eV; (0/−1) at 2.32 eV; (−1/−2) at 2.59 eV. That puts (+2/0) 1.53 eV, (0/−1) 0.36 eV and (−1/−2) 0.08 eV below HSE06's conduction-band bottom.", "At a charge of +2, one In atom nearby moves 1.1 Å away from the site, and then has 4 Se at 2.48 to 2.91 Å, while one other In atom moves 1.1 Å away from the site. At a charge of 0, its 2 nearest In (at first 2.62 Å away) move about 0.25 Å inwards. At a charge of −1, with one unpaired electron and 55% of the atoms' spin on two In, its 2 nearest In (at first 2.62 Å away) move about 0.45 Å inwards. At a charge of −2, its 2 nearest In (at first 2.62 Å away) move about 0.6 Å inwards.", "That near the conduction-band bottom, and at so high a charge, (−1/−2) may not lie in the gap at all, given the error of the correction for the cell's size.", "The study in r²SCAN has these doubts, which the hybrid hasn't tested. A separate search, for the crystal's doping limits, found this defect lower, with a formation energy at the valence-band top of 3.41 eV at a charge of −1 and 5.95 eV at −2, though perhaps on another site. So a stable charge or a level may be missing or wrong here.", "The charge −1 is stable by only 0.11 eV, which is within this method's error, so it may not be stable at all."]}, "run_times": {"this_property": ["Our DFT code, r²SCAN DFPT permittivity and Born charges with their ground state (56 atoms, 2×2×2 k-mesh, further k-points of its own for the field's response): 6.3 min on 16 vCPUs (AMD EPYC).", "Our DFT code, RPA@r²SCAN dielectric matrix at one q-point with its ground state (56 atoms, 1 k-point, 7,296 empty bands, 100 eV screening cutoff): 57 min on 16 vCPUs (AMD EPYC).", "Our DFT code, DD-RSH-CAM single point (56 atoms, 3 k-points): 8.5 min on 32 vCPUs (AMD EPYC).", "Our DFT code, r²SCAN single point, 2 runs (56 atoms): 13 s (9 k-points) and 30 s (3×3×3 k-mesh) on 16 vCPUs (AMD EPYC).", "Our DFT code, r²SCAN single point with band energies, 3 runs (56 atoms): from 22 s (9 k-points, bands at 4 k-points) to 35 s (3×3×3 k-mesh, bands at 4 k-points) on 16 vCPUs (AMD EPYC), summing to 90 s.", "Our DFT code, HSE06 single point (56 atoms, 3 k-points): 6.6 min on 32 vCPUs (AMD EPYC).", "Our DFT code, r²SCAN DFPT Γ-point phonons, permittivity and Born charges with their ground state (56 atoms, 2×2×2 k-mesh, further k-points of its own for the field's response): 9.4 min on 16 vCPUs (AMD EPYC).", "pydefect, finite-size charge corrections, 20 runs: 1 to 3 s each on 4 vCPUs, summing to 39 s.", "Its runs, timed or not, include those on the perfect crystal, and the semilocal search for the defect's structures."]}}